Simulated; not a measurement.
{"formula": "Ba2Y(CO3)2F3", "space_group": "Pbcn", "property": "dielectric response", "method": {"name": "r²SCAN perturbation theory, at 0 K", "program": "dft", "known_error": "In our tests against measurements, in r²SCAN, electronic permittivities of main-group and closed-shell compounds were typically 4% too high (65 crystals), and static ones under 20 were 4% off (85, mostly measured at room temperature)."}, "notes": ["The indices and the reflectance, at normal incidence, hold well below the gap and above the vibrations, and the polarisability is by Clausius and Mossotti's relation. A single permittivity is a mean over directions, and the single index and the reflectance follow from the mean electronic permittivity. The principal indices are listed lowest first, and the birefringence is their spread.", "Tensors have x along a and y in the plane of a and b, and a Born tensor is that of the atom at its site's listed position, with a row for each direction of the field. An element's sites are numbered in the structure's order.", "The listed frequencies are harmonic, at Γ and transverse, with each degenerate set given once. Stability away from Γ wasn't calculated.", "The remaining notes are on the crystal's structure and ground state.", "The gap in r²SCAN is typically 20 to 30% too narrow, by our tests."], "values": {"static_permittivity": 8.69, "electronic_permittivity": 2.73, "ionic_permittivity": 5.96, "refractive_index": 1.65, "principal_refractive_indices": [1.627, 1.662, 1.67], "birefringence": 0.043, "reflectance_below_the_gap": 0.061, "electronic_polarisability_Å3_per_formula_unit": 17.0, "static_permittivity_tensor": [[9.83, 0, 0], [0, 8.48, 0], [0, 0, 7.78]], "electronic_permittivity_tensor": [[2.76, 0, 0], [0, 2.65, 0], [0, 0, 2.79]], "born_charges_e": [{"site": "Ba", "mean": 2.73, "tensor": [[2.5, -0.01, -0.1], [-0.05, 2.62, -0.08], [0.1, -0.07, 3.07]]}, {"site": "Y", "mean": 3.64, "tensor": [[3.88, 0, 0.44], [0, 3.9, 0], [0.24, 0, 3.14]]}, {"site": "C", "mean": 2.19, "tensor": [[2.7, -1.29, -0.11], [-1.37, 1.34, -0.67], [-0.23, -0.65, 2.53]]}, {"site": "O1", "mean": -1.62, "tensor": [[-1.9, -0.29, 0.54], [-0.34, -1.28, 0.1], [0.5, 0.06, -1.68]]}, {"site": "O2", "mean": -1.59, "tensor": [[-1.27, -0.28, -0.03], [-0.3, -1.35, -0.35], [0.02, -0.41, -2.14]]}, {"site": "O3", "mean": -1.58, "tensor": [[-2.12, 0.98, 0.28], [1.01, -1.33, -0.31], [0.23, -0.29, -1.27]]}, {"site": "F1", "mean": -1.29, "tensor": [[-1.03, 0, 0.3], [0, -1.54, 0], [0.3, 0, -1.31]]}, {"site": "F2", "mean": -1.32, "tensor": [[-1.34, 0.1, 0.07], [0.05, -1.18, -0.12], [0.02, -0.1, -1.42]]}], "infrared_active_frequencies_cm-1": [68, 73, 88, 94, 95, 100, 103, 119, 131, 138, 148, 157, 159, 161, 162, 167, 171, 187, 189, 195, 210, 215, 220, 220, 227, 228, 235, 243, 251, 258, 263, 263, 270, 271, 272, 277, 284, 290, 302, 303, 337, 347, 353, 695, 699, 699, 715, 721, 732, 845, 847, 851, 1089, 1090, 1092, 1405, 1410, 1424, 1485, 1501, 1516], "permittivity_that_each_adds": [0.12, 0.0, 0.01, 0.93, 0.0, 0.0, 0.03, 0.79, 0.06, 0.0, 0.02, 0.76, 0.01, 0.16, 0.03, 0.0, 0.0, 0.0, 0.01, 0.01, 0.02, 0.51, 0.0, 0.78, 0.12, 0.3, 0.15, 0.0, 0.0, 0.1, 0.0, 0.02, 0.01, 0.0, 0.36, 0.08, 0.15, 0.08, 0.02, 0.0, 0.0, 0.04, 0.01, 0.0, 0.0, 0.0, 0.0, 0.0, 0.0, 0.0, 0.01, 0.0, 0.0, 0.0, 0.0, 0.0, 0.01, 0.08, 0.01, 0.04, 0.08], "other_optical_frequencies_cm-1": [57, 66, 69, 71, 80, 82, 85, 86, 93, 98, 100, 103, 104, 107, 110, 111, 115, 122, 126, 134, 136, 139, 147, 153, 158, 161, 162, 166, 170, 171, 182, 184, 188, 191, 200, 206, 207, 208, 214, 217, 219, 223, 230, 231, 232, 234, 239, 239, 240, 247, 248, 250, 255, 259, 262, 264, 264, 271, 273, 277, 279, 282, 282, 284, 287, 290, 298, 303, 307, 323, 335, 342, 343, 344, 695, 697, 699, 699, 700, 716, 720, 723, 723, 732, 845, 846, 851, 855, 855, 1090, 1091, 1091, 1091, 1092, 1385, 1395, 1396, 1426, 1473, 1498, 1506, 1531, 1557, 1587], "highest_polar_longitudinal_frequency_cm-1": 1588}, "structure": {"cell": {"a": 9.467, "b": 6.96, "c": 11.805}, "sites": [["Ba", "8d", 0.1203, 0.2382, 0.0711], ["Y", "4c", 0, 0.7726, 0.25], ["C", "8d", 0.1943, 0.4795, 0.3204], ["O", "8d", 0.0894, 0.4797, 0.8862], ["O", "8d", 0.1876, 0.4562, 0.7176], ["O", "8d", 0.202, 0.1197, 0.8552], ["F", "4c", 0, 0.1003, 0.25], ["F", "8d", 0.0941, 0.1504, 0.578]], "relaxed_in": "r²SCAN", "starting_structure": "a measured one from the Crystallography Open Database"}, "ground_state": {"method": "r²SCAN", "program": "dft", "energy_above_hull_meV_per_atom": 0, "magnetic_order": "none"}, "notes_on_the_results": {"notes": ["Of the 5.96 that the ions add to the mean permittivity, 0.93 comes from the vibration at 94 cm⁻¹ (kinetic energy 44% Ba, 26% O, 14% F and 13% Y), 0.79 from that at 119 cm⁻¹ (46% Ba, 30% O and 15% Y) and 0.78 from that at 220 cm⁻¹ (37% O, 33% Y and 22% F). The lowest vibration that adds 0.1 or more is at 68 cm⁻¹ (63% Ba, 16% Y and 12% O), and adds 0.12. The polar vibrations' mean frequency, weighted by what each adds and taken over inverse squares, is 144 cm⁻¹.", "The lowest optical vibration's kinetic energy is 44% Ba, 23% Y and 20% O, and the highest one's 72% C and 28% O.", "The structure's symmetry forbids piezoelectricity."]}, "run_times": {"this_property": ["r²SCAN DFPT Γ-point phonons, permittivity and Born charges with their ground state (56 atoms, 12 k-points, further k-points of its own for the field's response): 4.3 min on 16 vCPUs (AMD EPYC)."]}}